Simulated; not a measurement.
{"material": "LaPd2Al2", "space_group": "P4/nmm (129)", "method": "Plane-wave PAW DFT in our DFT code, on a perfect, fully ordered crystal, which may really be disordered, or stable only at another pressure or temperature. The main method, r²SCAN, relaxed it at 0 K within its space group, and searched its primitive cell for a lower electronic or magnetic state. Its Fermi surface is in r²SCAN, PBEsol, LAK (the meta-GGA of Lebeda, Aschebrock and Kümmel), HSE06 and r²SCAN with spin–orbit coupling, all from that structure and any moments, with no further search. Spin–orbit coupling is left out unless it's named. The interpolated bands were cut into sheets at a row of energies, for a thermal mean at 295 K, and Chambers's formula was summed over the electrons' semiclassical orbits on them, without magnetic breakdown. Except in any section on phonons, the scattering isn't calculated. Every state is assumed to have either the same mean free path λ or the same relaxation time, whose size then cancels from the weak-field Hall coefficient. In LAK, HSE06 and r²SCAN with spin–orbit coupling the sheets are the program's coarser ones, since the run with the usual ones failed. The Hall tensors for assumed scattering in LAK, HSE06 and r²SCAN with spin–orbit coupling, at 295 K, and any bands' parts of them, come instead from further runs, in which our own code summed the weak-field limit of Chambers's formula over the sheets' triangles, with no orbits. Those sheets were cut at the usual accuracy.", "definitions": "The Hall tensor R is that of E = (R B) × J, and is negative for electrons. Its mean is a third of its trace. The Hall density is 1/|eR|, from that mean, and counts the carriers only for a single round pocket. ρλ is the resistivity times an equal path, and its mean is that of the mean conductivity. The Hall mobility is the size of the mean R over the mean resistivity, so in an anisotropic metal it mixes directions. It's left out where the anisotropy is extreme, or puts it above the mobility for every choice of axes. The ballistic conductance is per area of the named plane. x lies along a, y in the plane of a and b, and z at right angles to both.", "tests": "Our tests, as shares of a Hall tensor's largest component (or of 0.5e-10 m³/C, if that is more), for assumed scattering: in the main method, finer meshes and sheets moved about 4,000 metals' tensors at 0 K by a median 0.3%, about one in 100 by over 10%, and the worst by 56%. Our own sum over the triangles stands in for the orbits where the usual sheets failed, where ρλ differs over tenfold between directions, or where the tensors at 0 and 295 K lie very far apart. In PBEsol, VASP with BoltzTraP2 repeated 131 cells of up to 8 atoms within a median 2.5% for equal paths and 5% for equal times, though a tenth were over about 20% off, and the worst 73%. The finer settings moved the mean transverse magnetoresistance at 100 T nm by a median 0.3% of itself and up to 20%, where it's over 0.001%. HSE06's k-mesh is twice as coarse as the others', and neither it nor the phonons' meshes were tested.", "lab_check": "Our Hall coefficients missed their lab check, which was fixed beforehand for equal paths. In 15 nonmagnetic compounds at room temperature, two of them silicides and none an aluminide, the main method's differed from the measured ones by a median 59%, with one sign wrong, and 5 of 14 elements' signs were wrong too. For equal times the compounds' differed by 57%, with no sign wrong. With the phonons' own scattering they differed by 39%, with no sign wrong, in the 14 that gave a value. Most of the measurements are of films or were read off figures, and three doubtful ones were left out. Other studies of three of our worst misses, which we looked for only afterwards, differ from those used by up to tenfold and lie nearer to ours, so these figures may overstate our errors up to twofold.", "series": ["Crystals in P4/nmm with 2 La, 2+2 Pd and 2+2 X in the primitive cell: Hall coefficients"], "doubts": ["Some of these results are doubtful; see the notes after them."], "with_the_phonons'_scattering": "Its phonons weren't calculated, so its stability is unchecked too.", "Hall_coefficient_at_295_K_for_assumed_scattering_1e-10_m3_C": {"r²SCAN": {"equal_mean_free_paths": {"field along a": -1.06, "field along c": 0.749, "mean": -0.455}, "equal_relaxation_times": {"field along a": 0.594, "field along c": 1.72, "mean": 0.97}}, "PBEsol": {"equal_mean_free_paths": {"field along a": -1.34, "field along c": 0.765, "mean": -0.638}, "equal_relaxation_times": {"field along a": 0.866, "field along c": 1.89, "mean": 1.21}}, "LAK": {"equal_mean_free_paths": {"field along a": -0.809, "field along c": 0.739, "mean": -0.293}, "equal_relaxation_times": {"field along a": 0.547, "field along c": 1.69, "mean": 0.929}}, "HSE06": {"equal_mean_free_paths": {"field along a": -0.881, "field along c": 0.757, "mean": -0.335}, "equal_relaxation_times": {"field along a": 0.375, "field along c": 1.88, "mean": 0.876}}, "r²SCAN with spin–orbit coupling": {"equal_mean_free_paths": {"field along a": -0.937, "field along c": 0.811, "mean": -0.354}, "equal_relaxation_times": {"field along a": 0.831, "field along c": 1.99, "mean": 1.22}}}, "its_mean_for_equal_paths": {"sign": "All 5 methods with a value have it negative, though they share that assumption.", "range_across_methods_1e-10_m3_C": 0.345, "as_percent_of_their_mean_size": 83.0, "equal_times_give_the_opposite_sign_in": ["r²SCAN", "PBEsol", "LAK", "HSE06", "r²SCAN with spin–orbit coupling"]}, "by_band_in_r²SCAN_for_equal_paths": {"about": "The bands near the Fermi level, upwards in energy, but for those with next to no part. Two that a screw axis sticks together on a face of the zone count as one.", "bands": [{"percent_of_the_conductivity": 21.3, "part_of_the_mean_Hall_coefficient_1e-10_m3_C": 3.48}, {"percent_of_the_conductivity": 47.3, "part_of_the_mean_Hall_coefficient_1e-10_m3_C": -2.62}, {"percent_of_the_conductivity": 20.0, "part_of_the_mean_Hall_coefficient_1e-10_m3_C": -0.481}, {"percent_of_the_conductivity": 11.3, "part_of_the_mean_Hall_coefficient_1e-10_m3_C": -0.833}]}, "magnetoresistance": {"about": "The rise of the resistivity in a field, in % and to no finer than 0.001, for equal paths. It depends only on the field times the path. A mean is over fields and currents along x, y and z. These values have no lab check.", "transverse_mean": {"r²SCAN": {"100 T nm": 2.9, "1000 T nm": 71.0}, "PBEsol": {"100 T nm": 3.1, "1000 T nm": 72.0}, "LAK": {"100 T nm": 2.9, "1000 T nm": 71.0}, "HSE06": {"100 T nm": 2.8, "1000 T nm": 71.0}, "r²SCAN with spin–orbit coupling": {"100 T nm": 2.9, "1000 T nm": 73.0}}, "longitudinal_mean": {"r²SCAN": {"100 T nm": 1.5, "1000 T nm": 23.0}, "PBEsol": {"100 T nm": 1.6, "1000 T nm": 26.0}, "LAK": {"100 T nm": 1.4, "1000 T nm": 25.0}, "HSE06": {"100 T nm": 1.4, "1000 T nm": 25.0}, "r²SCAN with spin–orbit coupling": {"100 T nm": 1.3, "1000 T nm": 21.0}}, "in_r²SCAN_at_100_T_nm": {"field along x": {"current along x": 0.81, "current along y": 1.5, "current along z": 4.4}, "field along y": {"current along x": 1.5, "current along y": 0.81, "current along z": 4.4}, "field along z": {"current along x": 2.7, "current along y": 2.7, "current along z": 2.7}}}, "Fermi_surface": {"r²SCAN": {"rho_lambda_1e-16_ohm_m2": {"along a": 9.69, "along c": 34.6, "mean": 12.7}, "mean_speed_1e5_m_s": 4.86, "ballistic_conductance_1e15_S_m2": {"(001)": 0.286, "(100)": 0.709, "(110)": 0.678, "(101)": 0.664, "(111)": 0.654}}, "PBEsol": {"rho_lambda_1e-16_ohm_m2": {"along a": 9.78, "along c": 32.6, "mean": 12.8}, "mean_speed_1e5_m_s": 4.49, "ballistic_conductance_1e15_S_m2": {"(001)": 0.297, "(100)": 0.702, "(110)": 0.673, "(101)": 0.66, "(111)": 0.651}}, "LAK": {"rho_lambda_1e-16_ohm_m2": {"along a": 9.47, "along c": 38.2, "mean": 12.6}, "mean_speed_1e5_m_s": 4.96, "ballistic_conductance_1e15_S_m2": {"(001)": 0.27, "(100)": 0.722, "(110)": 0.69, "(101)": 0.674, "(111)": 0.664}}, "HSE06": {"rho_lambda_1e-16_ohm_m2": {"along a": 9.55, "along c": 37.8, "mean": 12.7}, "mean_speed_1e5_m_s": 5.59, "ballistic_conductance_1e15_S_m2": {"(001)": 0.271, "(100)": 0.717, "(110)": 0.683, "(101)": 0.67, "(111)": 0.658}}, "r²SCAN with spin–orbit coupling": {"rho_lambda_1e-16_ohm_m2": {"along a": 9.95, "along c": 36.8, "mean": 13.1}, "mean_speed_1e5_m_s": 4.66, "ballistic_conductance_1e15_S_m2": {"(001)": 0.274, "(100)": 0.683, "(110)": 0.664, "(101)": 0.641, "(111)": 0.641}}}, "at_0_K": {"Hall_coefficient_1e-10_m3_C": {"r²SCAN": {"equal_mean_free_paths": {"field along a": -0.968, "field along c": 0.627, "mean": -0.436}, "equal_relaxation_times": {"field along a": 0.527, "field along c": 1.9, "mean": 0.983}}}, "largest_change_of_a_component_with_finer_meshes_and_sheets_in_r²SCAN": {"equal_mean_free_paths": {"1e-10_m3_C": 0.013, "percent_of_the_largest_component": 1.4}, "equal_relaxation_times": {"1e-10_m3_C": 0.001, "percent_of_the_largest_component": 0.1}}}, "copper_calculated_likewise": {"Hall_coefficient_at_295_K_1e-10_m3_C": {"with_the_phonons'_scattering": {"r²SCAN": -0.399, "PBEsol": -0.389, "RPBE": -0.477}, "equal_mean_free_paths": {"r²SCAN": -0.357, "PBEsol": -0.358, "LAK": -0.35, "HSE06": -0.375}, "equal_relaxation_times": {"r²SCAN": -0.452, "PBEsol": -0.453, "LAK": -0.444, "HSE06": -0.472}}, "transverse_magnetoresistance_at_100_T_nm_percent": {"r²SCAN": 0.027, "PBEsol": 0.027, "LAK": 0.027, "HSE06": 0.028}}, "structure_in_r²SCAN": {"conventional_cell": {"lengths_A": [4.4269, 4.4269, 10.0729], "angles_deg": [90.0, 90.0, 90.0]}, "primitive_vectors_A": [[4.4269, 0.0, 0.0], [0.0, 4.4269, 0.0], [0.0, 0.0, 10.0729]], "fractional_sites": [["La", 0.5, 0.0, 0.2474], ["La", 0.0, 0.5, 0.7526], ["Pd", 0.0, 0.0, 0.0], ["Pd", 0.5, 0.5, 0.0], ["Pd", 0.5, 0.0, 0.6294], ["Pd", 0.0, 0.5, 0.3706], ["Al", 0.0, 0.0, 0.5], ["Al", 0.5, 0.5, 0.5], ["Al", 0.5, 0.0, 0.8797], ["Al", 0.0, 0.5, 0.1203]]}, "notes_on_the_results": {"doubts": ["In HSE06 the program warned of a possible lower state, with a gap or unpaired spins, though true metals can get that warning too. None was searched for.", "The mean Hall coefficient's sign depends on the scattering: r²SCAN's for equal paths is the opposite of that for equal times, and so may be wrong.", "In r²SCAN its bands' parts of the mean Hall coefficient for equal paths nearly cancel, so unequal scattering could change even its sign.", "In r²SCAN its ρλ differs 3.6-fold between directions, so a polycrystal's Hall coefficient can lie far from this mean."]}, "run_times": ["r²SCAN relaxation of the crystal, with a search for lower electronic states, in our DFT code (10 atoms): 159 s on 32 vCPUs (AMD EPYC).", "r²SCAN Fermi sheets at 295 K, with their orbits in a magnetic field, in our DFT code (10 atoms): 751 s on 16 vCPUs (Intel Xeon).", "r²SCAN Fermi sheets at 0 K, with their orbits in a magnetic field, in our DFT code, 2 runs (10 atoms): 43 to 53 s each on 16 vCPUs (AMD EPYC, Intel Xeon).", "PBEsol Fermi sheets at 295 K, with their orbits in a magnetic field, in our DFT code (10 atoms): 382 s on 16 vCPUs (Intel Xeon).", "LAK Fermi sheets at 295 K, with their orbits in a magnetic field, in our DFT code, in which at least one calculation stopped for want of memory: 46 s on 16 vCPUs (AMD EPYC).", "LAK Fermi sheets at 295 K, with their orbits in a magnetic field, in our DFT code (10 atoms): 55 s on 16 vCPUs (AMD EPYC).", "HSE06 Fermi sheets at 295 K, with their orbits in a magnetic field, in our DFT code, in which at least one calculation stopped for want of memory: 138 s on 16 vCPUs (AMD EPYC 9R45).", "HSE06 Fermi sheets at 295 K, with their orbits in a magnetic field, in our DFT code (10 atoms): 81 s on 16 vCPUs (AMD EPYC 9755).", "r²SCAN with spin–orbit coupling Fermi sheets at 295 K, with their orbits in a magnetic field, in our DFT code, in which at least one calculation stopped for want of memory: 100 s on 16 vCPUs (AMD EPYC).", "r²SCAN with spin–orbit coupling Fermi sheets at 295 K, with their orbits in a magnetic field, in our DFT code (10 atoms): 94 s on 16 vCPUs (AMD EPYC 9755).", "LAK Fermi sheets at 295 K, for the sum over their triangles, in our DFT code, 2 runs (10 atoms): 43 to 263 s each on 16 vCPUs (AMD EPYC, Intel Xeon).", "HSE06 Fermi sheets at 295 K, for the sum over their triangles, in our DFT code, 2 runs (10 atoms): 140 to 692 s each on 16 vCPUs (AMD EPYC, Intel Xeon).", "r²SCAN with spin–orbit coupling Fermi sheets at 295 K, for the sum over their triangles, in our DFT code, 2 runs (10 atoms): 101 to 494 s each on 16 vCPUs (AMD EPYC, Intel Xeon)."]}